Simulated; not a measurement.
{"series": "on several surfaces: first AlMe₂Cl monomer binds at X–H and loses Me as CH₄; and in this step NH₃ replaces the grafted group's Me with NH₂, releasing CH₄", "what_changes": "the surface", "about": "These values are gathered from the members' own records, and the series may have further members that aren't given here. A pair of members is compared in the methods that have both. The methods disagree on it if two put it in opposite orders, each by more than any stated margin, and it's otherwise too close to tell if one is within that margin. Signs are counted likewise. A percentage is null where the mean size is within the margin. Agreement between methods doesn't show that they're right.", "quantities": [{"quantity": "the barrier from the lowest earlier minimum on the surface to the saddle, in eV", "methods_and_checks": [{"for": ["AlN(10-10), with one NH₂ on each top Al and one H on each top N"], "about": "Plane-wave PAW DFT on slabs in the DFT code, with no zero-point terms. A learned potential proposed the structures, r²SCAN+rVV10 converged them, and any other method is a single point on those. This sort of step missed our check against measurements. Against 4 measured apparent activation energies, of silanes with silica's OH and of water with Al–CH₃, with zero-point terms added, r²SCAN+rVV10 was off by 0.27 eV on average (31% of their mean size), and too low in 2. On the same structures the error was 0.26 eV (30%) in HSE06-D3(BJ), 0.28 eV (33%) in rev-vdW-DF2, 0.48 eV (56%) in RPBE. Of 5 differences over 0.3 eV between those cases, r²SCAN+rVV10 had the right sign in 3, and was off by 0.45 eV (55%) on average. One reference was measured in supercritical CO₂, and one is our slope through two measured rates. No barrier of a metal precursor, or on a nitride, was checked. As a rough test of energies, one molecule's ligand exchanges in r²SCAN+rVV10 released this share of a whole cycle's measured heat, which includes the film's condensation: 72% for Al₂O₃. RPBE has no dispersion term, so can put a state that dispersion binds, as it does a large adsorbed molecule, far too high. The methods' agreement is therefore also counted without it."}, {"for": ["α-cristobalite SiO₂(101) with 4.9 single silanols per nm²", "β-Si₃N₄(0001) with 6.0 NH₂ and 6.0 NH per nm²"], "about": "Plane-wave PAW DFT on slabs in the DFT code, with no zero-point terms. A learned potential proposed the structures, r²SCAN+rVV10 converged them, and any other method is a single point on those. This sort of step missed our check against measurements. Against 4 measured apparent activation energies, of silanes with silica's OH and of water with Al–CH₃, with zero-point terms added, r²SCAN+rVV10 was off by 0.27 eV on average (31% of their mean size), and too low in 2. On the same structures the error was 0.26 eV (30%) in HSE06-D3(BJ), 0.28 eV (33%) in rev-vdW-DF2, 0.48 eV (56%) in RPBE. Of 5 differences over 0.3 eV between those cases, r²SCAN+rVV10 had the right sign in 3, and was off by 0.45 eV (55%) on average. One reference was measured in supercritical CO₂, and one is our slope through two measured rates. No barrier of a metal precursor, or on a nitride, was checked. As a rough test of energies, one molecule's ligand exchanges in r²SCAN+rVV10 released this share of a whole cycle's measured heat, which includes the film's condensation: 72% for Al₂O₃. RPBE has no dispersion term, so can put a state that dispersion binds, as it does a large adsorbed molecule, far too high. The methods' agreement is therefore also counted without it. A value “on a cluster” is a hybrid's on the slab, corrected to the named method on a cluster that is cut from it, and so isn't independent of that hybrid's."}], "members": [{"member": "AlN(10-10), with one NH₂ on each top Al and one H on each top N", "r²SCAN+rVV10": 1.6, "HSE06-D3(BJ)": 1.66, "rev-vdW-DF2": 1.53, "RPBE": 1.48, "ωB97M-V": 1.82}, {"member": "α-cristobalite SiO₂(101) with 4.9 single silanols per nm²", "r²SCAN+rVV10": 1.29, "CCSD(T) on a cluster": 1.49, "HSE06-D3(BJ)": 1.37, "rev-vdW-DF2": 1.25, "RPBE": 1.38, "ωB97M-V": 1.47}, {"member": "β-Si₃N₄(0001) with 6.0 NH₂ and 6.0 NH per nm²", "r²SCAN+rVV10": 1.41, "CCSD(T) on a cluster": 1.61, "HSE06-D3(BJ)": 1.49, "rev-vdW-DF2": 1.37, "RPBE": 1.39, "ωB97M-V": 1.61}], "agreement": {"margin": 0.03, "all methods but RPBE and CCSD(T) on a cluster": {"on_each_member's_sign": {"agree": 3, "disagree": 0}, "on_each_pair's_order": {"agree": 3, "disagree": 0}}, "all methods": {"on_each_member's_sign": {"agree": 3, "disagree": 0}, "on_each_pair's_order": {"agree": 2, "disagree": 0, "too_close_to_tell": 1}}, "HSE06-D3(BJ) against r²SCAN+rVV10": {"on_each_member's_sign": {"agree": 3, "disagree": 0}, "on_each_pair's_order": {"agree": 3, "disagree": 0}, "mean_difference": 0.0733, "mean_absolute_difference_as_percent_of_the_mean_size": 5.1, "mean_absolute_difference_in_changes_between_members_as_percent_of_their_mean_size": 6.5}, "rev-vdW-DF2 against r²SCAN+rVV10": {"on_each_member's_sign": {"agree": 3, "disagree": 0}, "on_each_pair's_order": {"agree": 3, "disagree": 0}, "mean_difference": -0.05, "mean_absolute_difference_as_percent_of_the_mean_size": 3.5, "mean_absolute_difference_in_changes_between_members_as_percent_of_their_mean_size": 9.7}, "ωB97M-V against r²SCAN+rVV10": {"on_each_member's_sign": {"agree": 3, "disagree": 0}, "on_each_pair's_order": {"agree": 3, "disagree": 0}, "mean_difference": 0.2, "mean_absolute_difference_as_percent_of_the_mean_size": 14.0, "mean_absolute_difference_in_changes_between_members_as_percent_of_their_mean_size": 12.9}, "RPBE against r²SCAN+rVV10": {"on_each_member's_sign": {"agree": 3, "disagree": 0}, "on_each_pair's_order": {"agree": 2, "disagree": 0, "too_close_to_tell": 1}, "mean_difference": -0.0167, "mean_absolute_difference_as_percent_of_the_mean_size": 5.3, "mean_absolute_difference_in_changes_between_members_as_percent_of_their_mean_size": 67.7}, "CCSD(T) on a cluster against r²SCAN+rVV10": {"on_each_member's_sign": {"agree": 2, "disagree": 0}, "on_each_pair's_order": {"agree": 1, "disagree": 0}, "mean_difference": 0.2, "mean_absolute_difference_as_percent_of_the_mean_size": 14.8, "mean_absolute_difference_in_changes_between_members_as_percent_of_their_mean_size": 0.0}}}, {"quantity": "the largest rise on the whole way from the reactants to the products, any desorption included, in eV", "methods_and_checks": [{"for": ["AlN(10-10), with one NH₂ on each top Al and one H on each top N"], "about": "Plane-wave PAW DFT on slabs in the DFT code, with no zero-point terms. A learned potential proposed the structures, r²SCAN+rVV10 converged them, and any other method is a single point on those. This sort of step missed our check against measurements. Against 4 measured apparent activation energies, of silanes with silica's OH and of water with Al–CH₃, with zero-point terms added, r²SCAN+rVV10 was off by 0.27 eV on average (31% of their mean size), and too low in 2. On the same structures the error was 0.26 eV (30%) in HSE06-D3(BJ), 0.28 eV (33%) in rev-vdW-DF2, 0.48 eV (56%) in RPBE. Of 5 differences over 0.3 eV between those cases, r²SCAN+rVV10 had the right sign in 3, and was off by 0.45 eV (55%) on average. One reference was measured in supercritical CO₂, and one is our slope through two measured rates. No barrier of a metal precursor, or on a nitride, was checked. As a rough test of energies, one molecule's ligand exchanges in r²SCAN+rVV10 released this share of a whole cycle's measured heat, which includes the film's condensation: 72% for Al₂O₃. RPBE has no dispersion term, so can put a state that dispersion binds, as it does a large adsorbed molecule, far too high. The methods' agreement is therefore also counted without it."}, {"for": ["α-cristobalite SiO₂(101) with 4.9 single silanols per nm²", "β-Si₃N₄(0001) with 6.0 NH₂ and 6.0 NH per nm²"], "about": "Plane-wave PAW DFT on slabs in the DFT code, with no zero-point terms. A learned potential proposed the structures, r²SCAN+rVV10 converged them, and any other method is a single point on those. This sort of step missed our check against measurements. Against 4 measured apparent activation energies, of silanes with silica's OH and of water with Al–CH₃, with zero-point terms added, r²SCAN+rVV10 was off by 0.27 eV on average (31% of their mean size), and too low in 2. On the same structures the error was 0.26 eV (30%) in HSE06-D3(BJ), 0.28 eV (33%) in rev-vdW-DF2, 0.48 eV (56%) in RPBE. Of 5 differences over 0.3 eV between those cases, r²SCAN+rVV10 had the right sign in 3, and was off by 0.45 eV (55%) on average. One reference was measured in supercritical CO₂, and one is our slope through two measured rates. No barrier of a metal precursor, or on a nitride, was checked. As a rough test of energies, one molecule's ligand exchanges in r²SCAN+rVV10 released this share of a whole cycle's measured heat, which includes the film's condensation: 72% for Al₂O₃. RPBE has no dispersion term, so can put a state that dispersion binds, as it does a large adsorbed molecule, far too high. The methods' agreement is therefore also counted without it. A value “on a cluster” is a hybrid's on the slab, corrected to the named method on a cluster that is cut from it, and so isn't independent of that hybrid's."}], "members": [{"member": "AlN(10-10), with one NH₂ on each top Al and one H on each top N", "r²SCAN+rVV10": 1.6, "HSE06-D3(BJ)": 1.66, "rev-vdW-DF2": 1.53, "RPBE": 1.54, "ωB97M-V": 1.82}, {"member": "α-cristobalite SiO₂(101) with 4.9 single silanols per nm²", "r²SCAN+rVV10": 1.29, "CCSD(T) on a cluster": 1.49, "HSE06-D3(BJ)": 1.37, "rev-vdW-DF2": 1.25, "RPBE": 1.38, "ωB97M-V": 1.47}, {"member": "β-Si₃N₄(0001) with 6.0 NH₂ and 6.0 NH per nm²", "r²SCAN+rVV10": 1.41, "CCSD(T) on a cluster": 1.61, "HSE06-D3(BJ)": 1.49, "rev-vdW-DF2": 1.37, "RPBE": 1.39, "ωB97M-V": 1.61}], "agreement": {"margin": 0.03, "all methods but RPBE and CCSD(T) on a cluster": {"on_each_member's_sign": {"agree": 3, "disagree": 0}, "on_each_pair's_order": {"agree": 3, "disagree": 0}}, "all methods": {"on_each_member's_sign": {"agree": 3, "disagree": 0}, "on_each_pair's_order": {"agree": 2, "disagree": 0, "too_close_to_tell": 1}}, "HSE06-D3(BJ) against r²SCAN+rVV10": {"on_each_member's_sign": {"agree": 3, "disagree": 0}, "on_each_pair's_order": {"agree": 3, "disagree": 0}, "mean_difference": 0.0733, "mean_absolute_difference_as_percent_of_the_mean_size": 5.1, "mean_absolute_difference_in_changes_between_members_as_percent_of_their_mean_size": 6.5}, "rev-vdW-DF2 against r²SCAN+rVV10": {"on_each_member's_sign": {"agree": 3, "disagree": 0}, "on_each_pair's_order": {"agree": 3, "disagree": 0}, "mean_difference": -0.05, "mean_absolute_difference_as_percent_of_the_mean_size": 3.5, "mean_absolute_difference_in_changes_between_members_as_percent_of_their_mean_size": 9.7}, "ωB97M-V against r²SCAN+rVV10": {"on_each_member's_sign": {"agree": 3, "disagree": 0}, "on_each_pair's_order": {"agree": 3, "disagree": 0}, "mean_difference": 0.2, "mean_absolute_difference_as_percent_of_the_mean_size": 14.0, "mean_absolute_difference_in_changes_between_members_as_percent_of_their_mean_size": 12.9}, "RPBE against r²SCAN+rVV10": {"on_each_member's_sign": {"agree": 3, "disagree": 0}, "on_each_pair's_order": {"agree": 2, "disagree": 0, "too_close_to_tell": 1}, "mean_difference": 0.00333, "mean_absolute_difference_as_percent_of_the_mean_size": 4.0, "mean_absolute_difference_in_changes_between_members_as_percent_of_their_mean_size": 48.4}, "CCSD(T) on a cluster against r²SCAN+rVV10": {"on_each_member's_sign": {"agree": 2, "disagree": 0}, "on_each_pair's_order": {"agree": 1, "disagree": 0}, "mean_difference": 0.2, "mean_absolute_difference_as_percent_of_the_mean_size": 14.8, "mean_absolute_difference_in_changes_between_members_as_percent_of_their_mean_size": 0.0}}}, {"quantity": "the saddle's energy from the gas, in eV", "methods_and_checks": [{"for": ["AlN(10-10), with one NH₂ on each top Al and one H on each top N"], "about": "Plane-wave PAW DFT on slabs in the DFT code, with no zero-point terms. A learned potential proposed the structures, r²SCAN+rVV10 converged them, and any other method is a single point on those. This sort of step missed our check against measurements. Against 4 measured apparent activation energies, of silanes with silica's OH and of water with Al–CH₃, with zero-point terms added, r²SCAN+rVV10 was off by 0.27 eV on average (31% of their mean size), and too low in 2. On the same structures the error was 0.26 eV (30%) in HSE06-D3(BJ), 0.28 eV (33%) in rev-vdW-DF2, 0.48 eV (56%) in RPBE. Of 5 differences over 0.3 eV between those cases, r²SCAN+rVV10 had the right sign in 3, and was off by 0.45 eV (55%) on average. One reference was measured in supercritical CO₂, and one is our slope through two measured rates. No barrier of a metal precursor, or on a nitride, was checked. As a rough test of energies, one molecule's ligand exchanges in r²SCAN+rVV10 released this share of a whole cycle's measured heat, which includes the film's condensation: 72% for Al₂O₃. RPBE has no dispersion term, so can put a state that dispersion binds, as it does a large adsorbed molecule, far too high. The methods' agreement is therefore also counted without it."}, {"for": ["α-cristobalite SiO₂(101) with 4.9 single silanols per nm²", "β-Si₃N₄(0001) with 6.0 NH₂ and 6.0 NH per nm²"], "about": "Plane-wave PAW DFT on slabs in the DFT code, with no zero-point terms. A learned potential proposed the structures, r²SCAN+rVV10 converged them, and any other method is a single point on those. This sort of step missed our check against measurements. Against 4 measured apparent activation energies, of silanes with silica's OH and of water with Al–CH₃, with zero-point terms added, r²SCAN+rVV10 was off by 0.27 eV on average (31% of their mean size), and too low in 2. On the same structures the error was 0.26 eV (30%) in HSE06-D3(BJ), 0.28 eV (33%) in rev-vdW-DF2, 0.48 eV (56%) in RPBE. Of 5 differences over 0.3 eV between those cases, r²SCAN+rVV10 had the right sign in 3, and was off by 0.45 eV (55%) on average. One reference was measured in supercritical CO₂, and one is our slope through two measured rates. No barrier of a metal precursor, or on a nitride, was checked. As a rough test of energies, one molecule's ligand exchanges in r²SCAN+rVV10 released this share of a whole cycle's measured heat, which includes the film's condensation: 72% for Al₂O₃. RPBE has no dispersion term, so can put a state that dispersion binds, as it does a large adsorbed molecule, far too high. The methods' agreement is therefore also counted without it. A value “on a cluster” is a hybrid's on the slab, corrected to the named method on a cluster that is cut from it, and so isn't independent of that hybrid's."}], "members": [{"member": "AlN(10-10), with one NH₂ on each top Al and one H on each top N", "r²SCAN+rVV10": 1.15, "HSE06-D3(BJ)": 1.21, "rev-vdW-DF2": 1.16, "RPBE": 1.54, "ωB97M-V": 1.39}, {"member": "α-cristobalite SiO₂(101) with 4.9 single silanols per nm²", "r²SCAN+rVV10": 0.03, "CCSD(T) on a cluster": 0.28, "HSE06-D3(BJ)": 0.08, "rev-vdW-DF2": 0.07, "RPBE": 0.38, "ωB97M-V": 0.27}, {"member": "β-Si₃N₄(0001) with 6.0 NH₂ and 6.0 NH per nm²", "r²SCAN+rVV10": 1.02, "CCSD(T) on a cluster": 1.22, "HSE06-D3(BJ)": 1.09, "rev-vdW-DF2": 0.99, "RPBE": 1.25, "ωB97M-V": 1.22}], "agreement": {"margin": 0.03, "all methods but RPBE and CCSD(T) on a cluster": {"on_each_member's_sign": {"agree": 2, "disagree": 0, "too_close_to_tell": 1}, "on_each_pair's_order": {"agree": 3, "disagree": 0}}, "all methods": {"on_each_member's_sign": {"agree": 2, "disagree": 0, "too_close_to_tell": 1}, "on_each_pair's_order": {"agree": 3, "disagree": 0}}, "HSE06-D3(BJ) against r²SCAN+rVV10": {"on_each_member's_sign": {"agree": 2, "disagree": 0, "too_close_to_tell": 1}, "on_each_pair's_order": {"agree": 3, "disagree": 0}, "mean_difference": 0.06, "mean_absolute_difference_as_percent_of_the_mean_size": 8.2, "mean_absolute_difference_in_changes_between_members_as_percent_of_their_mean_size": 1.8}, "rev-vdW-DF2 against r²SCAN+rVV10": {"on_each_member's_sign": {"agree": 2, "disagree": 0, "too_close_to_tell": 1}, "on_each_pair's_order": {"agree": 3, "disagree": 0}, "mean_difference": 0.00667, "mean_absolute_difference_as_percent_of_the_mean_size": 3.6, "mean_absolute_difference_in_changes_between_members_as_percent_of_their_mean_size": 6.3}, "ωB97M-V against r²SCAN+rVV10": {"on_each_member's_sign": {"agree": 2, "disagree": 0, "too_close_to_tell": 1}, "on_each_pair's_order": {"agree": 3, "disagree": 0}, "mean_difference": 0.227, "mean_absolute_difference_as_percent_of_the_mean_size": 30.9, "mean_absolute_difference_in_changes_between_members_as_percent_of_their_mean_size": 3.6}, "RPBE against r²SCAN+rVV10": {"on_each_member's_sign": {"agree": 2, "disagree": 0, "too_close_to_tell": 1}, "on_each_pair's_order": {"agree": 3, "disagree": 0}, "mean_difference": 0.323, "mean_absolute_difference_as_percent_of_the_mean_size": 44.1, "mean_absolute_difference_in_changes_between_members_as_percent_of_their_mean_size": 14.3}, "CCSD(T) on a cluster against r²SCAN+rVV10": {"on_each_member's_sign": {"agree": 1, "disagree": 0, "too_close_to_tell": 1}, "on_each_pair's_order": {"agree": 1, "disagree": 0}, "mean_difference": 0.225, "mean_absolute_difference_as_percent_of_the_mean_size": 42.9, "mean_absolute_difference_in_changes_between_members_as_percent_of_their_mean_size": 5.1}}}, {"quantity": "the adsorption energy, in eV", "methods_and_checks": [{"for": ["AlN(10-10), with one NH₂ on each top Al and one H on each top N"], "about": "Plane-wave PAW DFT on slabs in the DFT code, with no zero-point terms. A learned potential proposed the structures, r²SCAN+rVV10 converged them, and any other method is a single point on those. This sort of step missed our check against measurements. Against 4 measured apparent activation energies, of silanes with silica's OH and of water with Al–CH₃, with zero-point terms added, r²SCAN+rVV10 was off by 0.27 eV on average (31% of their mean size), and too low in 2. On the same structures the error was 0.26 eV (30%) in HSE06-D3(BJ), 0.28 eV (33%) in rev-vdW-DF2, 0.48 eV (56%) in RPBE. Of 5 differences over 0.3 eV between those cases, r²SCAN+rVV10 had the right sign in 3, and was off by 0.45 eV (55%) on average. One reference was measured in supercritical CO₂, and one is our slope through two measured rates. No barrier of a metal precursor, or on a nitride, was checked. As a rough test of energies, one molecule's ligand exchanges in r²SCAN+rVV10 released this share of a whole cycle's measured heat, which includes the film's condensation: 72% for Al₂O₃. RPBE has no dispersion term, so can put a state that dispersion binds, as it does a large adsorbed molecule, far too high. The methods' agreement is therefore also counted without it."}, {"for": ["α-cristobalite SiO₂(101) with 4.9 single silanols per nm²", "β-Si₃N₄(0001) with 6.0 NH₂ and 6.0 NH per nm²"], "about": "Plane-wave PAW DFT on slabs in the DFT code, with no zero-point terms. A learned potential proposed the structures, r²SCAN+rVV10 converged them, and any other method is a single point on those. This sort of step missed our check against measurements. Against 4 measured apparent activation energies, of silanes with silica's OH and of water with Al–CH₃, with zero-point terms added, r²SCAN+rVV10 was off by 0.27 eV on average (31% of their mean size), and too low in 2. On the same structures the error was 0.26 eV (30%) in HSE06-D3(BJ), 0.28 eV (33%) in rev-vdW-DF2, 0.48 eV (56%) in RPBE. Of 5 differences over 0.3 eV between those cases, r²SCAN+rVV10 had the right sign in 3, and was off by 0.45 eV (55%) on average. One reference was measured in supercritical CO₂, and one is our slope through two measured rates. No barrier of a metal precursor, or on a nitride, was checked. As a rough test of energies, one molecule's ligand exchanges in r²SCAN+rVV10 released this share of a whole cycle's measured heat, which includes the film's condensation: 72% for Al₂O₃. RPBE has no dispersion term, so can put a state that dispersion binds, as it does a large adsorbed molecule, far too high. The methods' agreement is therefore also counted without it. A value “on a cluster” is a hybrid's on the slab, corrected to the named method on a cluster that is cut from it, and so isn't independent of that hybrid's."}], "members": [{"member": "AlN(10-10), with one NH₂ on each top Al and one H on each top N", "r²SCAN+rVV10": -0.45, "HSE06-D3(BJ)": -0.45, "rev-vdW-DF2": -0.37, "RPBE": 0.06, "ωB97M-V": -0.43}, {"member": "α-cristobalite SiO₂(101) with 4.9 single silanols per nm²", "note": "In its adsorbed state a bond of the surface's own has already changed.", "r²SCAN+rVV10": -1.26, "CCSD(T) on a cluster": -1.2, "HSE06-D3(BJ)": -1.29, "rev-vdW-DF2": -1.18, "RPBE": -1.0, "ωB97M-V": -1.2}, {"member": "β-Si₃N₄(0001) with 6.0 NH₂ and 6.0 NH per nm²", "r²SCAN+rVV10": -0.39, "CCSD(T) on a cluster": -0.39, "HSE06-D3(BJ)": -0.39, "rev-vdW-DF2": -0.37, "RPBE": -0.14, "ωB97M-V": -0.39}], "agreement": {"margin": 0.03, "all methods but RPBE and CCSD(T) on a cluster": {"on_each_member's_sign": {"agree": 3, "disagree": 0}, "on_each_pair's_order": {"agree": 2, "disagree": 0, "too_close_to_tell": 1}}, "all methods": {"on_each_member's_sign": {"agree": 2, "disagree": 1}, "on_each_pair's_order": {"agree": 2, "disagree": 1}}, "HSE06-D3(BJ) against r²SCAN+rVV10": {"on_each_member's_sign": {"agree": 3, "disagree": 0}, "on_each_pair's_order": {"agree": 3, "disagree": 0}, "mean_difference": -0.01, "mean_absolute_difference_as_percent_of_the_mean_size": 1.4, "mean_absolute_difference_in_changes_between_members_as_percent_of_their_mean_size": 3.4}, "rev-vdW-DF2 against r²SCAN+rVV10": {"on_each_member's_sign": {"agree": 3, "disagree": 0}, "on_each_pair's_order": {"agree": 2, "disagree": 0, "too_close_to_tell": 1}, "mean_difference": 0.06, "mean_absolute_difference_as_percent_of_the_mean_size": 8.6, "mean_absolute_difference_in_changes_between_members_as_percent_of_their_mean_size": 6.9}, "ωB97M-V against r²SCAN+rVV10": {"on_each_member's_sign": {"agree": 3, "disagree": 0}, "on_each_pair's_order": {"agree": 3, "disagree": 0}, "mean_difference": 0.0267, "mean_absolute_difference_as_percent_of_the_mean_size": 3.8, "mean_absolute_difference_in_changes_between_members_as_percent_of_their_mean_size": 6.9}, "RPBE against r²SCAN+rVV10": {"on_each_member's_sign": {"agree": 2, "disagree": 1}, "on_each_pair's_order": {"agree": 2, "disagree": 1}, "mean_difference": 0.34, "mean_absolute_difference_as_percent_of_the_mean_size": 48.6, "mean_absolute_difference_in_changes_between_members_as_percent_of_their_mean_size": 29.9}, "CCSD(T) on a cluster against r²SCAN+rVV10": {"on_each_member's_sign": {"agree": 2, "disagree": 0}, "on_each_pair's_order": {"agree": 1, "disagree": 0}, "mean_difference": 0.03, "mean_absolute_difference_as_percent_of_the_mean_size": 3.6, "mean_absolute_difference_in_changes_between_members_as_percent_of_their_mean_size": 6.9}}}, {"quantity": "the reaction energy, in eV", "methods_and_checks": [{"for": ["AlN(10-10), with one NH₂ on each top Al and one H on each top N"], "about": "Plane-wave PAW DFT on slabs in the DFT code, with no zero-point terms. A learned potential proposed the structures, r²SCAN+rVV10 converged them, and any other method is a single point on those. This sort of step missed our check against measurements. Against 4 measured apparent activation energies, of silanes with silica's OH and of water with Al–CH₃, with zero-point terms added, r²SCAN+rVV10 was off by 0.27 eV on average (31% of their mean size), and too low in 2. On the same structures the error was 0.26 eV (30%) in HSE06-D3(BJ), 0.28 eV (33%) in rev-vdW-DF2, 0.48 eV (56%) in RPBE. Of 5 differences over 0.3 eV between those cases, r²SCAN+rVV10 had the right sign in 3, and was off by 0.45 eV (55%) on average. One reference was measured in supercritical CO₂, and one is our slope through two measured rates. No barrier of a metal precursor, or on a nitride, was checked. As a rough test of energies, one molecule's ligand exchanges in r²SCAN+rVV10 released this share of a whole cycle's measured heat, which includes the film's condensation: 72% for Al₂O₃. RPBE has no dispersion term, so can put a state that dispersion binds, as it does a large adsorbed molecule, far too high. The methods' agreement is therefore also counted without it."}, {"for": ["α-cristobalite SiO₂(101) with 4.9 single silanols per nm²", "β-Si₃N₄(0001) with 6.0 NH₂ and 6.0 NH per nm²"], "about": "Plane-wave PAW DFT on slabs in the DFT code, with no zero-point terms. A learned potential proposed the structures, r²SCAN+rVV10 converged them, and any other method is a single point on those. This sort of step missed our check against measurements. Against 4 measured apparent activation energies, of silanes with silica's OH and of water with Al–CH₃, with zero-point terms added, r²SCAN+rVV10 was off by 0.27 eV on average (31% of their mean size), and too low in 2. On the same structures the error was 0.26 eV (30%) in HSE06-D3(BJ), 0.28 eV (33%) in rev-vdW-DF2, 0.48 eV (56%) in RPBE. Of 5 differences over 0.3 eV between those cases, r²SCAN+rVV10 had the right sign in 3, and was off by 0.45 eV (55%) on average. One reference was measured in supercritical CO₂, and one is our slope through two measured rates. No barrier of a metal precursor, or on a nitride, was checked. As a rough test of energies, one molecule's ligand exchanges in r²SCAN+rVV10 released this share of a whole cycle's measured heat, which includes the film's condensation: 72% for Al₂O₃. RPBE has no dispersion term, so can put a state that dispersion binds, as it does a large adsorbed molecule, far too high. The methods' agreement is therefore also counted without it. A value “on a cluster” is a hybrid's on the slab, corrected to the named method on a cluster that is cut from it, and so isn't independent of that hybrid's."}], "members": [{"member": "AlN(10-10), with one NH₂ on each top Al and one H on each top N", "r²SCAN+rVV10": -1.14, "HSE06-D3(BJ)": -1.08, "rev-vdW-DF2": -1.1, "RPBE": -1.05, "ωB97M-V": -1.09}, {"member": "α-cristobalite SiO₂(101) with 4.9 single silanols per nm²", "r²SCAN+rVV10": -1.11, "HSE06-D3(BJ)": -1.03, "rev-vdW-DF2": -1.04, "RPBE": -0.93, "ωB97M-V": -1.01}, {"member": "β-Si₃N₄(0001) with 6.0 NH₂ and 6.0 NH per nm²", "r²SCAN+rVV10": -1.13, "HSE06-D3(BJ)": -1.06, "rev-vdW-DF2": -1.08, "RPBE": -1.05, "ωB97M-V": -1.07}], "agreement": {"margin": 0.03, "all methods but RPBE": {"on_each_member's_sign": {"agree": 3, "disagree": 0}, "on_each_pair's_order": {"agree": 0, "disagree": 0, "too_close_to_tell": 3}}, "all methods": {"on_each_member's_sign": {"agree": 3, "disagree": 0}, "on_each_pair's_order": {"agree": 0, "disagree": 0, "too_close_to_tell": 3}}, "HSE06-D3(BJ) against r²SCAN+rVV10": {"on_each_member's_sign": {"agree": 3, "disagree": 0}, "on_each_pair's_order": {"agree": 0, "disagree": 0, "too_close_to_tell": 3}, "mean_difference": 0.07, "mean_absolute_difference_as_percent_of_the_mean_size": 6.2, "mean_absolute_difference_in_changes_between_members_as_percent_of_their_mean_size": null}, "rev-vdW-DF2 against r²SCAN+rVV10": {"on_each_member's_sign": {"agree": 3, "disagree": 0}, "on_each_pair's_order": {"agree": 0, "disagree": 0, "too_close_to_tell": 3}, "mean_difference": 0.0533, "mean_absolute_difference_as_percent_of_the_mean_size": 4.7, "mean_absolute_difference_in_changes_between_members_as_percent_of_their_mean_size": null}, "ωB97M-V against r²SCAN+rVV10": {"on_each_member's_sign": {"agree": 3, "disagree": 0}, "on_each_pair's_order": {"agree": 0, "disagree": 0, "too_close_to_tell": 3}, "mean_difference": 0.07, "mean_absolute_difference_as_percent_of_the_mean_size": 6.2, "mean_absolute_difference_in_changes_between_members_as_percent_of_their_mean_size": null}, "RPBE against r²SCAN+rVV10": {"on_each_member's_sign": {"agree": 3, "disagree": 0}, "on_each_pair's_order": {"agree": 0, "disagree": 0, "too_close_to_tell": 3}, "mean_difference": 0.117, "mean_absolute_difference_as_percent_of_the_mean_size": 10.4, "mean_absolute_difference_in_changes_between_members_as_percent_of_their_mean_size": null}}}]}